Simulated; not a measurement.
{"formula": "CaSc2O4", "space_group": "Pnma", "property": "band gap's change with temperature", "method": {"name": "the non-adiabatic theory of Allen, Heine and Cardona, with r²SCAN's electrons and harmonic phonons from displaced atoms in a supercell, and a learned potential's thermal expansion", "program": "VASP 6.6.1, with our DFT code for the Born charges, the electronic permittivity and the expansion's effect on the gap; UPET 0.3.1 for the learned potentials; phonopy 4.13.0 to test the phonons; and our own scripts for the force constants, the longest polar waves, Fröhlich's estimate and the expansion", "known_error": "In our tests on tetrahedral group IV, III–V and II–VI semiconductors, 12 slopes near 300 K were typically 12% off measurement, mostly too gentle, and 15 zero-point shifts 40% off (most against the values in Miglio et al., arXiv:2011.12765), mostly too large in size, but other crystals may err far more: in LiH the method missed nearly all of the gap's measured fall from 0 to 300 K."}, "notes": ["Each shift, and each change of the cell, is from the static crystal, whose atoms are at rest. A band edge's shift is positive upward in energy. The edges' wave vectors are the ground state's, and a real or warm crystal may order its valleys otherwise. Excitons, spin–orbit coupling and the phonons' anharmonicity are left out.", "The thermal expansion is by the quasi-harmonic approximation to first order, in the learned potential PET-OMAD, on a structure that the potential relaxed and DFT didn't. Its strains are put on the cell that is given, and DFT gives their effect on the gap.", "Such potentials' expansions are typically 10 to 20% off measurement, and sometimes far more, and they often err on which axis expands more.", "The phonons were calculated in one supercell, of 84 atoms and with one wave vector for its electrons, and interpolated to a mesh of 8×24×8, with a correction for longer polar waves.", "A broadening of the levels by 20 meV leaves the polar phonons' part of the slope unsure by about 20%, and usually too steep.", "Fröhlich's binding, αħω, is what the field of the polar phonons alone would give a carrier at its band edge, and is only for comparison. Its mass is the square of the mean of √m over directions and over the edge's bands, a polar phonon's energy from the edge.", "The gap at 300 K is the ground state's gap plus the shift, so it has that gap's error.", "The remaining notes are on the crystal's structure and ground state.", "The gap in r²SCAN is typically 20 to 30% too narrow, by our tests."], "values": {"slope_at_300_K_meV_per_K": -0.32, "zero_point_shift_meV": -470, "shift_at_300_K_meV": -506, "change_from_0_to_300_K_meV": -36, "band_gap_at_300_K_in_r²SCAN_eV": 3.52, "by_vibrations_at_a_fixed_lattice": {"slope_at_300_K_meV_per_K": -0.32, "zero_point_shift_meV": -470, "shift_at_300_K_meV": -507}, "by_thermal_expansion": {"slope_at_300_K_meV_per_K": 0.0, "zero_point_shift_meV": 0, "shift_at_300_K_meV": 0}, "valence_edge_at_a_fixed_lattice": {"at": "Γ", "slope_at_300_K_meV_per_K": 0.19, "zero_point_shift_meV": 265, "shift_at_300_K_meV": 287}, "conduction_edge_at_a_fixed_lattice": {"at": "Γ", "slope_at_300_K_meV_per_K": -0.13, "zero_point_shift_meV": -205, "shift_at_300_K_meV": -219}, "frohlich_coupling": {"hole": 3.9, "electron": 2.6}, "frohlich_binding_meV": {"hole": 305, "electron": 203}, "frohlich_mass_m_e": {"hole": 2.5, "electron": 1.1}, "mean_electronic_permittivity": 4.2, "mean_static_permittivity": 19.8, "mean_polar_phonon_meV": 77, "mean_phonon_meV": 44, "rms_displacement_along_one_axis_pm": {"O": {"0 K": 5.4, "300 K": 7.2}, "Ca": {"0 K": 4.6, "300 K": 7.5}, "Sc": {"0 K": 3.9, "300 K": 6.2}}, "volume_change_in_a_learned_potential_percent": {"0 K": 0.88, "300 K": 1.43}, "axes_change_at_300_K_in_a_learned_potential_percent": {"a": 0.64, "b": 0.27, "c": 0.51}}, "structure": {"cell": {"a": 9.44, "b": 3.138, "c": 11.095}, "sites": [["Ca", "4c", 0.2443, 0.25, 0.1527], ["Sc", "4c", 0.0701, 0.25, 0.3876], ["Sc", "4c", 0.0802, 0.25, 0.893], ["O", "4c", 0.08, 0.25, 0.5756], ["O", "4c", 0.2923, 0.25, 0.8281], ["O", "4c", 0.3765, 0.25, 0.524], ["O", "4c", 0.4781, 0.25, 0.284]], "relaxed_in": "r²SCAN", "starting_structure": "a measured one from the Crystallography Open Database"}, "ground_state": {"method": "r²SCAN", "program": "our DFT code", "energy_above_hull_meV_per_atom": 0, "band_gap_eV": 4.03, "magnetic_order": "none"}, "notes_on_the_results": {"notes": ["A second learned potential, PET-MAD, gives its own expansion, likewise of a structure that it relaxed, which moves the gap by 0 meV at 0 K and 0 meV at 300 K, with a slope of −0.002 meV/K.", "Halving that mesh moves the shifts at 0 and 300 K by 9 and 12 meV, and the slope by 0.04 meV/K.", "In VASP's runs for the vibrations, the gap between the wave vectors of the ground state's edges is 4.02 eV before any shift."]}, "run_times": {"this_property": ["Our DFT code, r²SCAN single point (28 atoms, 32 k-points): 18 s on 4 vCPUs (AMD EPYC).", "Our DFT code, r²SCAN single point, 7 runs (28 atoms, 120 k-points): 12 to 15 s each on 16 vCPUs (AMD EPYC), summing to 97 s.", "Our DFT code, r²SCAN DFPT permittivity and Born charges with their ground state (28 atoms, 32 k-points, further k-points of its own for the field's response): 22 s on 16 vCPUs (AMD EPYC).", "The learned potential PET-OMAD, relaxation, and quasi-harmonic phonons in supercells (28-atom unit cell): 15 min on 4 vCPUs (Intel Xeon).", "Our DFT code, r²SCAN single point with band energies, 7 runs (28 atoms, bands at 76 k-points): from 16 s (28 k-points) to 21 s (32 k-points) on 16 vCPUs (AMD EPYC), summing to 2.1 min.", "The learned potential PET-MAD, relaxation, and quasi-harmonic phonons in supercells (28-atom unit cell): 19 min on 4 vCPUs (Intel Xeon)."]}}